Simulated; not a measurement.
{"formula": "KTl2PdF6", "space_group": "P2_1/c", "property": "relaxed structure and formation energy", "method": {"name": "r²SCAN", "program": "our DFT code", "known_error": "On oxides and halides in our tests, it missed measured formation enthalpies by 0.07 eV per atom and volumes by 1% on average. Its competing phases and elements may have used any of our builds. Put on one zero, their energies agreed within 0.13 meV per atom in nine of ten, but about one magnetic run in fifty ended in another state."}, "notes": ["A learned potential took the relaxation's first steps, and DFT finished it. No distortion of lower symmetry was looked for, except any that an order of spins or orbitals brings, so the crystal may be unstable against one.", "The values with spin–orbit coupling rest on a further run, with no atom moved and the spins started along c. All the others leave it out. In our tests on six compounds, our DFT code and VASP differed by 0.01 eV per atom on average in the coupling's effect on the formation energy.", "The hull is built from a list of measured and predicted phases of these elements, in the same method. Most of those were relaxed by a learned potential and then loosely by DFT, which in a few left the potential's cell as it was.", "In our tests the cohesive energies of 22 transition metals missed by 0.4 eV per atom on average, and a compound carries its elements' errors in proportion.", "Without spin–orbit coupling, which lowers free atoms of Tl, Pb, Bi and Po, the cohesive energy is too high.", "A label such as F1 counts that element's sites, in the structure's order.", "The formation energy is relative to bcc K, hcp Tl, fcc Pd (ferromagnetic in r²SCAN, unlike the real metal; the moments lower that metal by about 10 meV per Pd atom) and F₂ molecules.", "Our list of phases has no other structure of this formula, so none was compared.", "r²SCAN can choose the wrong magnetic order, or give one to a crystal that really has none."], "caution": "Some of these results are doubtful; see the notes after them.", "values": {"formation_energy_eV_per_atom": -2.016, "energy_above_hull_meV_per_atom": 53, "cohesive_energy_eV_per_atom": 3.45, "band_gap_eV": 1.25, "gap_is_direct": false, "least_direct_gap_eV": 1.31, "density_g_per_cm3": 6.16, "volume_Å3_per_atom": 18.03, "magnetic_order": "antiferromagnetic", "kind_of_order_is_decided_in_this_method": false, "net_moment_μB_per_formula_unit": 0.0, "formation_energy_with_spin_orbit_eV_per_atom": -1.979, "band_gap_with_spin_orbit_eV": 1.23, "dimensions_of_bonding": 3, "is_polar": false, "nearest_neighbours_Å": {"Pd–F": 1.95, "K–F": 2.56, "Tl–F": 2.6}, "neighbours": {"K": "6 F (2 at 2.56, 2 at 2.59 and 2 at 2.60 Å) [KF₆ octahedron, angles 74 to 106°]", "Tl": "7 F at 2.60 to 3.13 Å [1 more F at 3.24 Å]", "Pd": "6 F (2 at 1.95, 2 at 1.97 and 2 at 2.20 Å)", "F1": "1 Pd at 1.95 Å, 1 K at 2.56 Å and 2 Tl at 3.04 and 3.09 Å", "F2": "1 Pd at 1.97 Å, 1 K at 2.59 Å and 2 Tl at 2.77 and 2.79 Å", "F3": "1 Pd at 2.20 Å, 1 K at 2.60 Å and 2 Tl at 2.60 and 2.84 Å"}, "shortest_distances_of_other_pairs_Å": {"Tl–Pd": 3.71, "K–Tl": 3.8}, "lowest_mixture_of_other_formulas": [{"formula": "K2TlF5", "space_group": "Pnma", "share_of_atoms": 0.4, "formation_energy_eV_per_atom": -2.596, "structure_is_from": "Alexandria"}, {"formula": "TlPdF3", "space_group": "Pm-3m", "share_of_atoms": 0.375, "formation_energy_eV_per_atom": -1.678, "structure_is_from": "the Materials Project"}, {"formula": "Tl3F5", "space_group": "Pnma", "share_of_atoms": 0.2, "formation_energy_eV_per_atom": -2.007, "structure_is_from": "Alexandria"}, {"formula": "Pd", "share_of_atoms": 0.025}], "energy_above_that_mixture_meV_per_atom": 53}, "structure": {"cell": {"a": 6.521, "b": 5.927, "c": 10.979, "beta": 121.82}, "sites": [["K", "2a", 0, 0, 0], ["Tl", "4e", 0.2803, 0.006, 0.7565], ["Pd", "2d", 0.5, 0, 0.5], ["F", "4e", 0.218, 0.1647, 0.4705], ["F", "4e", 0.3476, 0.7126, 0.5003], ["F", "4e", 0.3443, -0.0307, 0.2679]], "relaxed_in": "r²SCAN", "before_relaxation": {"source": "a calculated one from the Alexandria database", "space_group": "P2_1/c", "cell": {"a": 6.268, "b": 6.456, "c": 11.21, "beta": 122.17}, "sites": [["K", "2a", 0, 0, 0], ["Tl", "4e", 0.2582, 0.0435, 0.7487], ["Pd", "2d", 0.5, 0, 0.5], ["F", "4e", 0.2047, 0.1525, 0.4808], ["F", "4e", 0.3197, 0.7316, 0.4695], ["F", "4e", 0.3463, 0.038, 0.2689]]}}, "notes_on_the_results": {"notes": ["The lowest orders that were compared lie within 1 meV per magnetic atom of each other, so in this method the crystal would order only below about 10 K, if at all, unless other pairs of spins couple more strongly.", "The crystal's relaxation moved far from the starting structure.", "Through its 7 F, Tl shares edges with 4 Tl and 3 Pd, and corners with 2 Tl and 1 Pd. Through its 6 F, Pd shares edges with 6 Tl, and corners with 2 Tl. That count leaves out K.", "The magnetic order is undecided, since the lowest states are too close to rank with confidence.", "The band gap is indirect, from the zone-boundary point k = (0.5, 0, 0) to the zone-boundary point k = (0.5, 0.5, −0.5). The least direct gap lies at the zone-boundary point k = (0.5, 0.5, 0). Here k is in the reciprocal axes of the conventional cell.", "Without a U, the gap in r²SCAN of a compound with moments on an open d shell can be several times too narrow."]}, "run_times": {"relaxation_and_ground_state": ["The learned potential PET-MAD, first guess at the structure, which DFT may not use (20 atoms): 11 s on 4 vCPUs (AMD EPYC).", "Our DFT code, r²SCAN single point, 8 runs (20 atoms): from 4 s (18 k-points, light settings) to 33 s (24 k-points, spin-polarised) on 4 vCPUs, summing to 80 s.", "Our DFT code, r²SCAN single point, 14 runs (spin-polarised): from 6 s (20 atoms, 64 k-points, light settings) to 44 s (40 atoms, 12 k-points, light settings) on 16 vCPUs, summing to 4.4 min.", "Our DFT code, r²SCAN relaxation, 3 runs (spin-polarised): from 19 s (40 atoms, 12 k-points, 2 steps) to 81 s (20 atoms, 24 k-points, 10 steps) on 16 vCPUs (Intel Xeon), summing to 2.9 min.", "Our DFT code, r²SCAN single point with band energies, 3 runs (20 atoms, spin-polarised): from 11 s (18 k-points, bands at 15 k-points) to 66 s (120 k-points, bands at 51 k-points) on 16 vCPUs, summing to 1.7 min.", "Our DFT code, r²SCAN+SOC single point with band energies (20 atoms, 18 k-points, bands at 15 k-points): 41 s on 16 vCPUs (Intel Xeon).", "Together these used 2.7 vCPU-hours."]}}